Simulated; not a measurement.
{"formula": "C18H16N14O2Zn", "space_group": "P-1", "property": "band gap", "method": {"name": "HSE06, without phonons or spin–orbit coupling, but for the values that name the coupling", "program": "dft", "known_error": "In our tests on 150 semiconductors to which it gave 1 to 4 eV, HSE06 missed the measured gap by 0.3 eV on average, and was up to about 1 eV too narrow in ionic ones."}, "notes": ["Coordinates of k are in the reciprocal axes of the conventional cell."], "values": {"band_gap_eV": 4.0, "gap_type": "indirect", "valence_top_at": "zone-boundary point k = (0, 0.5, 0)", "conduction_bottom_at": "zone-boundary point k = (0, 0, 0.5)", "least_direct_gap_eV": 4.03, "least_direct_gap_at": "zone-boundary point k = (0, 0.5, 0)", "band_gap_with_spin_orbit_eV": 4.0}, "structure": {"cell": {"a": 7.271, "b": 7.581, "c": 9.31, "alpha": 99.72, "beta": 96.35, "gamma": 110.29}, "sites": [["Zn", "1a", 0, 0, 0], ["C", "2i", 0.0747, 0.0737, 0.3362], ["C", "2i", 0.1166, 0.3416, 0.2793], ["C", "2i", 0.2577, 0.7154, 0.5052], ["C", "2i", 0.2728, 0.5456, 0.5329], ["C", "2i", 0.3587, 0.8871, 0.6087], ["C", "2i", 0.3827, 0.5451, 0.6649], ["C", "2i", 0.4041, 0.9262, 0.158], ["C", "2i", 0.4768, 0.8906, 0.7395], ["C", "2i", 0.484, 0.7177, 0.767], ["O", "2i", 0.1919, 0.2392, 0.9229], ["N", "2i", 0.0501, 0.1545, 0.2196], ["N", "2i", 0.1529, 0.199, 0.4633], ["N", "2i", 0.1701, 0.7025, 0.9981], ["N", "2i", 0.1792, 0.3705, 0.4255], ["N", "2i", 0.2347, 0.8898, 0.0629], ["N", "2i", 0.294, 0.6295, 0.0501], ["N", "2i", 0.4437, 0.7656, 0.1512], ["H", "2i", 0.0289, 0.9203, 0.3255], ["H", "2i", 0.1234, 0.4528, 0.2194], ["H", "2i", 0.1677, 0.7136, 0.4037], ["H", "2i", 0.2249, 0.3763, 0.9699], ["H", "2i", 0.3115, 0.2332, 0.8857], ["H", "2i", 0.3486, 1.0198, 0.5872], ["H", "2i", 0.3917, 0.4118, 0.6857], ["H", "2i", 0.4284, 0.2814, 0.131]], "relaxed_in": "r²SCAN+rVV10", "starting_structure": "a measured one from the Crystallography Open Database"}, "ground_state": {"method": "r²SCAN+rVV10", "program": "dft", "energy_above_hull_meV_per_atom": 235, "band_gap_eV": 3.27, "magnetic_order": "none"}, "notes_on_the_results": {"notes": ["Spin–orbit coupling doesn't change the gap in r²SCAN on this structure, and so is taken not to change HSE06's."]}, "run_times": {"this_property": ["HSE06 single point with band energies (51 atoms, 18 k-points, bands at 7 k-points): 46 s on 16 vCPUs (AMD EPYC).", "r²SCAN single point, 2 runs (51 atoms): 8 s (24 k-points) and 21 s (100 k-points) on 16 vCPUs (AMD EPYC).", "r²SCAN single point with band energies, 2 runs (51 atoms, 24 k-points): 15 s (bands at 53 k-points) and 26 s (bands at 107 k-points) on 16 vCPUs (AMD EPYC).", "r²SCAN+SOC single point with band energies (51 atoms, 24 k-points, with a search for the band edges over many further k-points): 34 s on 16 vCPUs (AMD EPYC).", "Together these used 40 vCPU-minutes.", "Of these, the runs added for a study of the band edges with spin–orbit coupling (methods run: r²SCAN, r²SCAN+SOC) used 28 vCPU-minutes.", "A calculation may also rest on runs that weren't added for it."]}}